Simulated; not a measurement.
{"formula": "ScPS4", "space_group": "P-1", "property": "Seebeck coefficient against doping and temperature", "of": {"carriers": "electrons"}, "method": {"name": "Boltzmann equation at a constant relaxation time, on r²SCAN's bands with spin–orbit coupling and without rVV10", "program": "The DFT code and BoltzTraP2 26.3.1"}, "notes": ["BoltzTraP2 interpolated the bands from 373 k-points that symmetry leaves distinct, and misses further points near the edges by about 1 meV.", "Each mass is that of one parabolic band with as many electrons and the same conductivity or Seebeck coefficient.", "The values without an axis are for grains of all orientations side by side. In so low a symmetry the axes are the conductivity's principal ones, which are found anew at each doping and temperature.", "While one sign of carrier conducts, the coefficient depends on how the relaxation time changes with energy, and not on its length. The second set of values has scattering in proportion to the density of states, which in doped crystals missed measurements by more, nearly always falling short, and sometimes had the wrong sign.", "The highest power factor is sought among the dopings of 10¹⁷ to 10²¹ per cm³ that give the coefficient the carriers' own sign, and leave the Fermi level within 0.5 eV of the gap.", "Doping only moves the Fermi level in the static crystal's bands, which is crude at 10²¹ per cm³. Phonon drag and polarons are left out, and whether the crystal can be so doped or so heated isn't calculated.", "The remaining notes are on the crystal's structure and ground state.", "The gap in r²SCAN+rVV10 is typically 20 to 30% too narrow, by our tests."], "caution": "Some of these results are doubtful; see the notes after them.", "structure": {"cell": {"a": 6.199, "b": 6.452, "c": 6.679, "alpha": 85.72, "beta": 88.61, "gamma": 81.59}, "sites": [["Sc", "2i", 0.2055, 0.1967, 0.0648], ["P", "2i", 0.3095, 0.7653, 0.8086], ["S", "2i", 0.0836, 0.0285, 0.745], ["S", "2i", 0.1162, 0.5366, 0.7827], ["S", "2i", 0.403, 0.7817, 0.0998], ["S", "2i", 0.4229, 0.2612, 0.3677]], "relaxed_in": "r²SCAN+rVV10", "starting_structure": "a calculated one from the Materials Project"}, "values": {"net_doping_per_cm3": [1e+18, 1e+19, 1e+20, 1e+21], "seebeck_coefficient_microvolt_per_K": {"300 K": [-585, -387, -197, -47], "600 K": [-662, -464, -268, -90], "900 K": [-705, -507, -309, -122]}, "seebeck_coefficient_with_scattering_by_density_of_states_microvolt_per_K": {"300 K": [-532, -335, -155, -27], "600 K": [-622, -424, -230, -58], "900 K": [-667, -469, -272, -88]}, "seebeck_coefficient_by_axis_microvolt_per_K": {"best conducting": {"300 K": [-584, -386, -196, -54], "600 K": [-667, -469, -274, -100], "900 K": [-714, -516, -319, -134]}, "second": {"300 K": [-590, -393, -201, -40], "600 K": [-659, -461, -264, -76], "900 K": [-694, -496, -298, -106]}, "third": {"300 K": [-566, -369, -179, -41], "600 K": [-646, -448, -252, -81], "900 K": [-691, -493, -296, -112]}}, "conductivity_over_relaxation_time_1e18_per_ohm_m_s": {"300 K": [0.022, 0.22, 2.1, 15], "600 K": [0.018, 0.18, 1.8, 14], "900 K": [0.015, 0.15, 1.5, 12]}, "conductivity_over_relaxation_time_by_axis_1e18_per_ohm_m_s": {"best conducting": {"300 K": [0.034, 0.34, 3.2, 25], "600 K": [0.028, 0.28, 2.8, 23], "900 K": [0.025, 0.25, 2.4, 21]}, "second": {"300 K": [0.027, 0.27, 2.6, 18], "600 K": [0.023, 0.23, 2.2, 16], "900 K": [0.018, 0.18, 1.8, 14]}, "third": {"300 K": [0.0053, 0.053, 0.48, 2.7], "600 K": [0.0038, 0.038, 0.36, 2.5], "900 K": [0.003, 0.03, 0.29, 2.2]}}, "fermi_level_above_the_conduction_band_bottom_eV": {"300 K": [-0.11, -0.05, 0.01, 0.15], "600 K": [-0.29, -0.17, -0.04, 0.14], "900 K": [-0.48, -0.3, -0.11, 0.12]}, "conductivity_mass_in_electron_masses": {"300 K": [1.3, 1.3, 1.3, 1.8], "600 K": [1.5, 1.6, 1.6, 2.0], "900 K": [1.8, 1.8, 1.9, 2.3]}, "seebeck_mass_in_electron_masses": {"300 K": [2.0, 2.0, 2.0, 1.6], "600 K": [1.9, 1.9, 1.8, 1.6], "900 K": [1.7, 1.7, 1.7, 1.5]}, "highest_power_factor_over_relaxation_time_1e10_W_per_m_K2_s": {"300 K": 8.5, "600 K": 16, "900 K": 21}, "doping_at_that_power_factor_per_cm3": {"300 K": 2e+20, "600 K": 3e+20, "900 K": 5e+20}, "seebeck_coefficient_at_that_power_factor_microvolt_per_K": {"300 K": -162, "600 K": -174, "900 K": -178}, "gap_of_these_bands_eV": 2.01}, "ground_state": {"method": "r²SCAN+rVV10", "program": "dft", "energy_above_hull_meV_per_atom": 0, "magnetic_order": "none"}, "notes_on_the_results": {"notes": ["The bands have a gap of 2.01 eV, against a gap of 2.01 eV without spin–orbit coupling.", "Within 0.3 eV of their bottom, the conduction bands have minima at a point near k = (0.08, 0.02, 0.28) (2 valleys). Here k is in the reciprocal axes of the conventional cell. Valleys with a barrier of under 15 meV between them count as one."], "on_the_method": {"known_error": "In our only tests with gaps over 1 eV in r²SCAN, on three oxides and TiCoSb, whose gaps reach 2.2 eV, it fell short of all 14 measured coefficients, typically by a third."}}, "run_times": {"this_property": ["r²SCAN single point, 2 runs (12 atoms): 9 s (150 k-points) and 13 s (36 k-points) on 4 vCPUs (AMD EPYC).", "r²SCAN single point with band energies, 2 runs (12 atoms, 36 k-points): 10 s (bands at 15 k-points) and 14 s (bands at 148 k-points) on 4 vCPUs.", "r²SCAN single point with band energies (12 atoms, 36 k-points, bands at 52 k-points): 27 s on 16 vCPUs (Intel Xeon).", "r²SCAN+SOC single point with band energies, 3 runs (12 atoms, 36 k-points): from 13 s (bands at 34 k-points) to 64 s (bands at 303 k-points) on 16 vCPUs (AMD EPYC), summing to 97 s.", "BoltzTraP2, band interpolation and Boltzmann transport (12 atoms, 12 bands, 373 irreducible k-points): 6 s on 4 vCPUs (Intel Xeon).", "BoltzTraP2, band interpolation and search for valleys (12 atoms, 12 bands, 373 irreducible k-points): 3 s on 4 vCPUs (Intel Xeon).", "Together these used 37 vCPU-minutes."]}}